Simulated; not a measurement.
{"formula": "BaLu2CuO5", "space_group": "Pnma", "property": "effective masses", "method": {"name": "r²SCAN without spin–orbit coupling or phonons, as the bare bands' conductivity masses, averaged over each edge's carriers at 300 K", "program": "The DFT code and BoltzTraP2 26.3.1"}, "notes": ["A carrier's mass is the harmonic mean over directions.", "The distance to the next band is the least at one k-point, among the states within 0.1 eV of the edge.", "The masses are averaged over magnetic domains.", "r²SCAN puts lutetium's filled 4f level too high, so it may form the valence top here or mix into it, where a real crystal's doesn't.", "The moments are held in their order, which a real crystal may have lost at 300 K. Another order, even of nearly the same energy, can halve or double a heavy mass.", "Values are capped at 50 mₑ. A heavier mass is only rough, and the interpolation's noise can make it far too light.", "The remaining notes are on the crystal's structure and ground state.", "r²SCAN binds monovalent Cu in oxides too weakly against divalent Cu and the metal, by about 0.1 eV for each Cu atom in our test against measurement. So it makes Cu₂O unstable against CuO and Cu, though the real one is stable.", "r²SCAN can choose the wrong magnetic order, or give one to a crystal that really has none."], "caution": "Some of these results are doubtful; see the notes after them.", "structure": {"cell": {"a": 11.992, "b": 5.592, "c": 7.044}, "sites": [["Ba", "4c", 0.0958, 0.25, 0.0706], ["Lu", "4c", 0.212, 0.25, 0.6162], ["Lu", "4c", 0.4259, 0.25, 0.898], ["Cu", "4c", 0.3394, 0.25, 0.2843], ["O", "4c", 0.3984, 0.25, 0.5861], ["O", "8d", 0.0677, 0.5044, 0.6623], ["O", "8d", 0.2279, 0.0027, 0.3591]], "relaxed_in": "r²SCAN", "starting_structure": "a measured one from the Crystallography Open Database"}, "values": {"electron_mass_mₑ": 12, "electron_masses_by_direction_mₑ": {"along b": 5.5, "along a": 16, "along c": "over 50"}, "electron_density_of_states_mass_mₑ": 11, "effective_density_of_conduction_states_at_300_K_per_cm3": 9.5e+20, "distance_to_the_next_conduction_band_of_its_spin_eV": 0.0, "hole_mass_mₑ": 12, "hole_masses_by_direction_mₑ": {"along a": 8.7, "along b": 11, "along c": 30}, "hole_density_of_states_mass_mₑ": 14, "effective_density_of_valence_states_at_300_K_per_cm3": 1.3e+21, "distance_to_the_next_valence_band_of_its_spin_eV": 0.0}, "ground_state": {"method": "r²SCAN", "program": "dft", "energy_above_hull_meV_per_atom": 1, "magnetic_order": "antiferromagnetic"}, "notes_on_the_results": {"notes": ["Electrons: 5.49 mₑ along b, 15.7 along a and 100 along c, with a harmonic mean of 11.7. Their density-of-states mass, with all bands and valleys, is 11.3 mₑ. At the edge's own wavevector, the next band of its spin lies 0.01 eV higher. Among the states within 0.1 eV of the edge, that vertical distance falls to zero.", "The gap of these bands, 1.55 eV, is well under HSE06's, 3.71, but HSE06 can overstate the gaps of such compounds, so either may be the nearer.", "The magnetic cell is twice as large as the crystal's primitive cell. That folds the bands, so the next band can be the same one, brought from another wavevector.", "The remaining notes are on the crystal's structure and ground state.", "Without a U, the gap in r²SCAN of a compound with moments on an open d shell can be several times too narrow."], "on_the_method": {"known_error": "We have no test on magnets or on bands as narrow as its electrons' and holes', whose masses depend strongly on the functional, and whose real carriers often hop as small polarons."}}, "run_times": {"this_property": ["r²SCAN single point with band energies, 15 runs (72 atoms, 48 k-points, spin-polarised): from 75 s (bands at 2 k-points) to 6.0 min (bands at 80 k-points) on 16 vCPUs, summing to 57 min.", "BoltzTraP2, band interpolation and Boltzmann transport (72 atoms, 32 bands, 373 irreducible k-points): 5 s on 4 vCPUs (AMD EPYC).", "Together these used 15 vCPU-hours."]}}